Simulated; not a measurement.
{"formula": "HgInSBr", "space_group": "P3m1", "property": "refractive index and optical absorption", "method": {"name": "r²SCAN+rVV10 by independent particles, moved to HSE06's gap, without excitons, local fields, phonons or spin–orbit coupling", "program": "dft", "known_error": "In our tests on 54 crystals with direct gaps over 1.2 eV, it missed the refractive index measured below the gap by 3% on average, while Abbe numbers were about a quarter too high, and absorption near the edge was often only half the measured."}, "notes": ["Local fields would lower the index and the absorption most for light polarised perpendicular to its layers. In our tests on four layered semiconductors, that index less the one within the layers was 0.2 to 0.6 too high, so a large birefringence may be half the real one, and a small one many times too small or of the wrong sign. If p, d or f levels of Hg form a band edge, spin–orbit coupling mixes them, which can shrink the spread between polarisations.", "The onsets share the error of HSE06's gap. In our tests on 150 semiconductors to which it gave 1 to 4 eV, HSE06 missed the measured gap by 0.3 eV on average, and was up to about 1 eV too narrow in ionic ones.", "The remaining notes are on the crystal's structure and ground state.", "The gap in r²SCAN+rVV10 is typically 20 to 30% too narrow, by our tests."], "caution": "Some of these results are doubtful; see the notes after them.", "values": {"refractive_index_at_long_wavelengths": 2.47, "electronic_permittivity": 6.11, "refractive_index_at_589_nm": 2.73, "refractive_index_at_589_nm_by_polarisation": {"across c": 2.54, "along c": 3.07}, "birefringence_at_long_wavelengths": 0.262, "birefringence_at_589_nm": 0.533, "abbe_number": null, "onset_of_direct_absorption_at_1_per_μm_eV": 2.04, "onset_above_band_gap_eV": 0.07, "onset_of_direct_absorption_at_10_per_μm_eV": 3.34, "direct_absorption_at_589_nm_per_μm": 1.4, "efficiency_of_an_ideal_solar_cell_0.5_μm_thick_by_direct_absorption_percent": 20.0}, "structure": {"cell": {"a": 3.901, "c": 8.527}, "sites": [["Hg", "1a", 0, 0, 0], ["In", "1a", 0, 0, 0.3107], ["S", "1b", "1/3", "2/3", 0.4432], ["Br", "1c", "2/3", "1/3", 0.7998]], "relaxed_in": "r²SCAN+rVV10", "starting_structure": "a calculated one from the Alexandria database"}, "ground_state": {"method": "r²SCAN+rVV10", "program": "dft", "energy_above_hull_meV_per_atom": 68, "magnetic_order": "none"}, "notes_on_the_results": {"notes": ["Every transition is moved up by 0.49 eV, which makes the least direct gap 1.97 eV, as in HSE06. That is also its band gap.", "The transition across r²SCAN+rVV10's least direct gap, at A, is allowed: its Kane energy 2|p|²/m is 2.80 eV, as a mean over polarisations (0.00 across c and 8.4 along c).", "Some polarisation reaches 1 per μm at 1.98 eV, and at 2.72 eV all of them do, a spread of 0.74 eV. By axis, it is first reached at 2.72 eV across c and 1.98 eV along c.", "Up to 9 eV, the mean ε₂, smoothed by 0.1 eV, has peaks of 7.9 at 4.3 eV and 11 at 5.3 eV.", "Light of 589 nm lies above the direct gap, so the index there is the real part of a complex one, which we haven't tested and which can change fast with the wavelength. The mean index rises by 0.1414 from 656 to 486 nm, for an Abbe number of 12.2, which doesn't count, since the crystal absorbs at or near those wavelengths.", "Sunlight (AM1.5G) offers 15.2 mA/cm² above the band gap of 1.97 eV, of which a film 500 nm thick on a mirror, with no reflection at its front, absorbs 13.0. With only the radiative loss of a perfect absorber with that gap, a film's efficiency would be 20.0%."]}, "run_times": {"this_property": ["HSE06 single point with band energies (4 atoms, 196 k-points, bands at 1 k-point): 7 s on 16 vCPUs (AMD EPYC).", "r²SCAN+rVV10 single point with independent-particle optics (4 atoms, 196 k-points, 44 bands, k·p interpolation between the k-points): 25 s on 4 vCPUs (Intel Xeon).", "r²SCAN+rVV10 single point with independent-particle optics (4 atoms, 196 k-points, 1 k-point for the optics, 7 empty bands): 22 s on 4 vCPUs (Intel Xeon).", "Together these used 5.0 vCPU-minutes."]}}